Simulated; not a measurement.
{"formula": "TiAs", "space_group": "P6_3/mmc", "property": "phonon-limited electrical resistivity", "method": {"name": "Harmonic phonons and their coupling to the electrons by linear response in r²SCAN, without spin–orbit coupling, and then the Boltzmann equation, whose result our own script scales to the converged plasma energy", "program": "dft", "known_error": "In our tests it gave 0.35 to 1.6 times the measured resistivities of 37 compounds, and typically 0.85 times."}, "notes": ["The mesh of phonons stands for a supercell 11 Å wide. The electrons' smearing of 0.4 eV, with which the phonons were calculated, can hide a weak charge-density wave. For the sums over the Fermi surface, the phonons and their coupling were interpolated onto a much denser mesh.", "The resistivity that is given without an axis is the inverse of the conductivity's mean over directions, the mean free path is a mean too, and the plasma energy a root mean square.", "Spin fluctuations are left out, and if they are strong here they would add to the resistivity.", "In our tests on 20 superconductors, λ in r²SCAN was typically 1.5 times the value inferred from experiment."], "caution": "Some of these results are doubtful; see the notes after them.", "values": {"resistivity_300K_microohm_cm": 33, "resistivity_by_axis_300K_microohm_cm": {"a": 48, "c": 21}, "resistivity_rise_300K_percent_per_K": 0.38, "resistivity_77K_microohm_cm": 4.0, "resistivity_of_8nm_wire_along_best_of_three_axes_300K_microohm_cm": 28, "current_weighted_mean_free_path_300K_nm": 4.2, "drude_lifetime_300K_fs": 12, "electronic_thermal_conductivity_by_wiedemann_franz_300K_W_per_m_K": 22, "plasma_energy_eV": 3.5, "plasma_energy_by_axis_eV": {"a": 3.0, "c": 4.3}, "root_mean_square_fermi_speed_1e6_m_per_s": 0.32, "states_of_both_spins_at_fermi_level_per_eV_per_atom": 0.82, "electron_phonon_coupling_lambda": 0.33, "transport_electron_phonon_coupling": 0.38, "phonon_energy_below_which_half_of_the_transport_coupling_lies_meV": 22, "phonon_energy_below_which_half_of_the_resistivity_at_77K_lies_meV": 16}, "structure": {"cell": {"a": 3.672, "c": 6.039}, "sites": [["Ti", "2a", 0, 0, 0], ["As", "2c", "1/3", "2/3", 0.25]], "relaxed_in": "r²SCAN", "starting_structure": "a calculated one from the Materials Project"}, "ground_state": {"method": "r²SCAN", "program": "dft", "energy_above_hull_meV_per_atom": 7, "magnetic_order": "none"}, "notes_on_the_results": {"notes": ["In μΩ cm, the resistivity is 1207 times the transport coupling, λ_tr, over the square of the plasma energy in eV, times 0.93 for how fully 300 K excites the phonons, and times 0.94 for the rest: the current favours the states that scatter least, and the bands change within kT of the Fermi level. The rise with temperature and the value at 77 K are by Ziman's formula, which at 77 K lay 10 to 80% above the full Boltzmann equation in our tests.", "The wire is a square one along c, the best of three directions at right angles, whose walls scatter every electron diffusely. Wires in other directions may differ: in our two tests on cubic metals, they gave up to 7% more in NiAl, and about twice as much in ReO₃.", "The mean free path isn't scaled to the converged plasma energy, and its convergence with the mesh for the Fermi surface wasn't checked. With an eighth of the points on the mesh for the Fermi surface, the resistivity comes out within 1%, and the wire's differs by under 1%. The full mesh's density of states is within 3% of the converged one. The phonons' own mesh wasn't refined. At q = (0.5, 0, 0) and q = (0.5, 0, 0.5) in the reciprocal axes of the cell that is given, where a distortion would double the primitive cell, the phonons are merely interpolated, so an instability there could be missed.", "The remaining notes are on the crystal's structure and ground state.", "The crystal lies 7 meV per atom above another structure of this formula, one from the Materials Project in space group P6_3/mmc too but with its atoms arranged differently."]}, "run_times": {"this_property": ["r²SCAN single point (4 atoms, 144 k-points): 3 s on 4 vCPUs (Intel Xeon 6975P-C).", "r²SCAN relaxation, 2 runs (4 atoms, 4 steps): 8 s (600 k-points) and 20 s (3,564 k-points) on 4 vCPUs (Intel Xeon).", "r²SCAN DFPT electron–phonon coupling with its ground state, Boltzmann resistivity and Eliashberg equations (4 atoms, 486 k-points, 18-point q-mesh, 9,216-point fine k- and q-mesh): 5.9 min on 16 vCPUs (AMD EPYC).", "Together these used 96 vCPU-minutes."]}}